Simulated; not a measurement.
{"formula": "Na3MnV3S8", "space_group": "R-3m", "property": "refractive index and optical absorption", "method": {"name": "r²SCAN by independent particles, moved to HSE06's gap, without excitons, local fields, phonons or spin–orbit coupling", "program": "dft", "known_error": "We have no test on magnets, and in our tests on 54 other crystals with direct gaps over 1.2 eV, it missed the refractive index measured below the gap by 3% on average."}, "notes": ["HSE06 can open a false gap in a magnetic chalcogenide, pnictide or intermetallic compound of V, Cr, Fe, Co or Ni that is really a metal, or make a real gap far too wide: in one of our tests three times the measured one.", "The onsets share the error of HSE06's gap. In our tests on 44 magnetic insulators of 3d metals, HSE06 missed the measured gap, mostly an edge of absorption, by 0.7 eV on average, and was usually too wide.", "Coordinates of k are in the reciprocal axes of the conventional cell.", "The remaining notes are on the crystal's structure and ground state.", "r²SCAN can choose the wrong magnetic order, or give one to a crystal that really has none."], "caution": "Some of these results are doubtful; see the notes after them.", "values": {"refractive_index_at_long_wavelengths": 3.21, "electronic_permittivity": 10.5, "refractive_index_at_589_nm": 2.24, "refractive_index_at_589_nm_by_polarisation": {"across c": 2.16, "along c": 2.39}, "birefringence_at_long_wavelengths": 0.858, "birefringence_at_589_nm": 0.221, "abbe_number": null, "onset_of_direct_absorption_at_1_per_μm_eV": 0.9, "onset_above_band_gap_eV": 0.08, "onset_of_direct_absorption_at_10_per_μm_eV": 1.12, "direct_absorption_at_589_nm_per_μm": 17, "efficiency_of_an_ideal_solar_cell_0.5_μm_thick_by_direct_absorption_percent": 25.8}, "structure": {"cell": {"a": 7.036, "c": 19.909}, "sites": [["Na", "9d", 0.5, 0, 0.5], ["Mn", "3a", 0, 0, 0], ["V", "9e", 0.5, 0, 0], ["S", "6c", 0, 0, 0.2653], ["S", "18h", 0.1635, 0.8365, 0.0668]], "relaxed_in": "r²SCAN", "starting_structure": "a calculated one from the Alexandria database"}, "ground_state": {"method": "r²SCAN", "program": "dft", "energy_above_hull_meV_per_atom": 0, "magnetic_order": "ferromagnetic"}, "notes_on_the_results": {"notes": ["Every transition is moved up by 0.74 eV, which makes the least direct gap 0.90 eV, as in HSE06. The band gap in HSE06 is 0.82 eV, and without phonons nothing is absorbed between the two.", "The transition across r²SCAN's least direct gap, at the zone-boundary point k = (0, 0.5, 1), is weak: its Kane energy 2|p|²/m is 0.11 eV, as a mean over polarisations (0.08 across c and 0.16 along c). The first transition at that point whose mean Kane energy is 1 eV or more lies 1.64 eV higher.", "Up to 8 eV, the mean ε₂, smoothed by 0.1 eV, has peaks of 9.1 at 1.5 eV and 8.4 at 5.1 eV.", "Light of 589 nm lies above the direct gap, so the index there is the real part of a complex one, which we haven't tested and which can change fast with the wavelength. The mean index rises by 0.5272 from 656 to 486 nm, for an Abbe number of 2.4, which doesn't count, since the crystal absorbs at or near those wavelengths.", "The mean indices, the absorption, its onsets and the efficiency are from n and k averaged over the three principal polarisations, whose permittivities are the eigenvalues of the complex tensor. The electronic permittivity is the mean of those eigenvalues in the static limit, and so needn't be the mean index squared. At 589 nm the three polarisations have indices of 2.16, 2.16 and 2.39, and coefficients 4πk/λ of 23, 23 and 3.5 per μm. Where the polarisations differ much, a real film or powder can be far from their mean, depending on its grains' size and orientation.", "Sunlight (AM1.5G) offers 53.1 mA/cm² above the band gap of 0.82 eV, of which a film 500 nm thick on a mirror, with no reflection at its front, absorbs 52.0 by direct transitions. With only the radiative loss of a perfect absorber with that gap, a film's efficiency would be 25.8%. That is as uncertain as the absorption near the edge.", "The shift exceeds the gap that it corrects, so the strength of the absorption near the edge is uncertain. Where that absorption is strong, the index is uncertain too, even at long wavelengths. A first run for the transitions at the least direct gap, which isn't listed, settled in another electronic state. It was repeated with the program's search for lower states left on, as it is by default, and then reached the ground state's energy. In a magnet one shift for all transitions is crude, and those within an ion's own shell, which colour many such crystals, are missing.", "The remaining notes are on the crystal's structure and ground state.", "Calculated moments can open a gap as narrow as this crystal's in one that is really a metal, as r²SCAN's do in TaSe₂, though a real gap may also be wider."]}, "run_times": {"this_property": ["HSE06 single point with band energies, 3 runs (15 atoms, 3×3×3 k-mesh, bands at 5 k-points, spin-polarised): 49 to 90 s each on 16 vCPUs (Intel Xeon), summing to 3.5 min.", "PBEsol+U single point, 6 runs (15 atoms, 2×2×2 k-mesh, spin-polarised): 8 to 30 s each on 4 vCPUs (Intel Xeon), summing to 1.7 min.", "PBEsol+U search for the lowest filling of the orbitals (15 atoms, 2×2×2 k-mesh, spin-polarised, light settings): 3.3 min on 4 vCPUs (Intel Xeon).", "r²SCAN single point with independent-particle optics (15 atoms, 162 k-points, 81-point k-mesh for the optics, 145 bands, k·p interpolation between the k-points, spin-polarised): 40 s on 16 vCPUs (Intel Xeon).", "r²SCAN single point with independent-particle optics (15 atoms, 162 k-points, 1 k-point for the optics, 39 empty bands, spin-polarised): 4.6 min on 16 vCPUs (Intel Xeon).", "Together these used 2.7 vCPU-hours."]}}